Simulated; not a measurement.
{"formula": "Fr2MgFe(CN)6", "space_group": "Fm-3m", "property": "electric field gradients and quadrupole couplings", "method": {"name": "r²SCAN", "program": "dft", "known_error": "In our tests on 74 crystals, 83 quadrupole couplings of various elements lay typically 10% from the measured ones, and within 25% four times in five, though small ones can be far off."}, "notes": ["The gradients are for atoms at rest. Vzz is the tensor's principal value of largest size. A coupling is the size of eQVzz/h, for the isotope's tabulated quadrupole moment Q (Stone, IAEA, INDC(NDS)-0833, 2021).", "The values leave out spin–orbit coupling.", "The remaining notes are on the crystal's structure and ground state.", "Nearly all the compounds of Fr from which the hull is built are copies of like elements' compounds, so a missing competing phase is likelier than usual.", "The gap in r²SCAN is typically 20 to 30% too narrow, by our tests."], "values": {"sites": {"Fr": {"Vzz_1e21_V_per_m2": 0.0}, "Mg": {"Vzz_1e21_V_per_m2": 0.0}, "Fe": {"Vzz_1e21_V_per_m2": 0.0}, "C": {"Vzz_1e21_V_per_m2": -6.28, "asymmetry": 0.0}, "N": {"Vzz_1e21_V_per_m2": -6.07, "asymmetry": 0.0, "Vzz_axis": "along ⟨100⟩ (towards a neighbouring C)", "isotope": "14N", "quadrupole_coupling_size_MHz": 3.0, "highest_NQR_line_MHz": 2.25}}}, "structure": {"cell": {"a": 10.409}, "sites": [["Fr", "8c", 0.25, 0.25, 0.25], ["Mg", "4a", 0, 0, 0], ["Fe", "4b", 0.5, 0.5, 0.5], ["C", "24e", 0.3193, 0, 0], ["N", "24e", 0.2071, 0, 0]], "relaxed_in": "r²SCAN", "starting_structure": "a guess, made by putting other elements into another crystal's structure, with its cell estimated from like compounds, by learned potentials and a fit to DFT's volumes"}, "ground_state": {"method": "r²SCAN", "program": "dft", "energy_above_hull_meV_per_atom": 0, "magnetic_order": "none"}, "notes_on_the_results": {"notes": ["Among the atoms of N, Vzz lies along 3 different directions.", "By Löwdin's projections, N's p orbital along the axis of Vzz holds 1.50 electrons, and the two across it 1.25 each on average. These counts move charge from anions to cations, so they compare only between sites with like neighbours, and to about 0.03 electron. In our tests such counts followed large changes of a gradient, but not always those of about 10%."]}, "run_times": {"this_property": ["r²SCAN single point with electric field gradients (16 atoms, 5×5×5 k-mesh): 5 s on 4 vCPUs (AMD EPYC).", "r²SCAN single point (16 atoms, 5×5×5 k-mesh): 7 s on 4 vCPUs (AMD EPYC).", "Together these used 48 vCPU-seconds."]}}